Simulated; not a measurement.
{"material": "amorphous Zr₀.₆Ba₀.₄O₁.₁₆N₀.₂₉ on GaN", "family": "amorphous insulators on GaN and silicon carbide", "design": {"channel": "GaN", "host": "Zr", "guest": "Ba", "share": 0.4, "nitrogen": 0.2}, "what": "one periodic stack of amorphous Zr₀.₆Ba₀.₄O₁.₁₆N₀.₂₉ and GaN(0001), with two interfaces", "formula": "Ba17Ga120Zr25H18N134O55", "method": "Quenched from the melt with the learned potential PET-MAD, and partly relaxed in r²SCAN with the channel's inner planes held. The barriers use this stack's line-up, HSE06 edges for the channel, and dielectric-dependent PBE0 edges for the vibrating glass. The channel is two mirrored halves, whose backs are capped with hydrogen and face each other across a gap.", "check_against_measurements": {"summary": "Barriers for holes were compared with 18 photoemission values from three groups, mostly of simple oxides on GaN. A change of insulator within one group's values was 0.63 eV off, against 1.03 eV for predicting no change, but among the metal oxides alone it was hardly better than predicting no change. Barriers for electrons failed the same check (1.6 eV off, no better than no change), and oxynitrides, the interface's own dipole and the other properties are unchecked.", "properties": {"barrier for holes": {"bar": "missed, with an error in a change of 0.63 eV, where 0.5 was allowed and predicting no change gives 1.03", "least_change_taken_as_resolved": "0.65 eV"}}, "failed": {"barrier for electrons": "an error in a change of 1.63 eV, against a bar of 0.50 and 1.60 for predicting no change"}}, "known_limit": "Against 12 measured cases on GaN and SiC, ten of this method's conduction edges were within about 0.8 eV, as often high as low. MgO's was about 3 eV too low, and that of an oxide of Al and Ti 1.5 eV too high. So a change in the barrier for electrons between insulators was no better than predicting none.", "caveats": ["By our own rule, a cell is partly crystallised if its cations' strongest Bragg peak is over half a perfect crystal's. Glassy ones have 0.15 to 0.4 of it, and some lie between.", "The hybrid's gaps of these glasses can miss those of real films by about 2 eV either way. Silica's is 9.9 eV against a measured 8.9 (Afanas'ev and Stesmans, 2000), and MgO's barriers on GaN are 2.3 eV for holes and 0.1 for electrons, against a measured 1.2 and 2.8 (Supardan and colleagues, 2019)."], "against_photoemission": "This very pair wasn't compared. In the check's ZrO₂ on GaN, the insulator's conduction edge over the channel's valence edge is 0.32 eV below one group's measured value, and the barrier for holes is 0.75 eV above one group's measured value. Nitrogen moves the valence edge, and this design may miss by another amount.", "quench_ps": 13.8, "partly_crystallised": false, "strongest_bragg_peak_of_the_cations": 0.181, "barriers_ev": {"electrons": 1.296, "holes": -0.218}, "r2scan_gap_at_one_k_point_ev": 1.321, "largest_force_left_ev_angstrom": 0.39, "structure_from_learned_potential": {"lattice_angstrom": [[9.567, 5.524, 0.0], [-9.567, 5.524, 0.0], [0.0, 0.0, 49.297]], "sites_fractional": [["Ga", 0.0019, 0.5136, 0.5648], ["Ga", 0.1551, 0.8253, 0.5695], ["Ga", 0.013, 0.008, 0.5697], ["Ga", 0.1645, 0.3472, 0.5709], ["Ga", 0.3384, 0.671, 0.5671], ["Ga", 0.3005, 0.1495, 0.5675], ["Ga", 0.4897, 0.4929, 0.5702], ["Ga", 0.6664, 0.8312, 0.5611], ["Ga", 0.4924, 0.002, 0.5719], ["Ga", 0.6632, 0.3395, 0.5727], ["Ga", 0.8316, 0.6776, 0.5718], ["Ga", 0.8319, 0.1743, 0.5713], ["N", 0.1721, 0.6693, 0.554], ["N", 0.3245, 0.9946, 0.5566], ["N", 0.158, 0.1822, 0.554], ["N", 0.3325, 0.5031, 0.5553], ["N", 0.5038, 0.843, 0.5556], ["N", 0.487, 0.3217, 0.5581], ["N", 0.659, 0.6602, 0.5553], ["N", 0.8364, 0.0031, 0.5584], ["N", 0.6612, 0.1699, 0.5587], ["N", 0.8296, 0.5067, 0.5576], ["N", 0.9955, 0.8345, 0.5549], ["N", 0.9955, 0.3406, 0.5567], ["Ga", 0.1678, 0.6677, 0.5151], ["Ga", 0.3324, 0.999, 0.5168], ["Ga", 0.166, 0.1692, 0.5155], ["Ga", 0.3331, 0.4993, 0.5163], ["Ga", 0.4986, 0.835, 0.5155], ["Ga", 0.4984, 0.3313, 0.5176], ["Ga", 0.666, 0.6633, 0.5157], ["Ga", 0.8368, 0.003, 0.5165], ["Ga", 0.6654, 0.1673, 0.518], ["Ga", 0.8315, 0.5006, 0.5169], ["Ga", 0.9993, 0.833, 0.5163], ["Ga", 0.0005, 0.3337, 0.5166], ["N", 0.0, 0.5, 0.5035], ["N", 0.1667, 0.8333, 0.5035], ["N", 0.0, 0.0, 0.5035], ["N", 0.1667, 0.3333, 0.5035], ["N", 0.3333, 0.6667, 0.5035], ["N", 0.3333, 0.1667, 0.5035], ["N", 0.5, 0.5, 0.5035], ["N", 0.6667, 0.8333, 0.5035], ["N", 0.5, 0.0, 0.5035], ["N", 0.6667, 0.3333, 0.5035], ["N", 0.8333, 0.6667, 0.5035], ["N", 0.8333, 0.1667, 0.5035], ["Ga", 0.0, 0.5, 0.4638], ["Ga", 0.1667, 0.8333, 0.4638], ["Ga", 0.0, 0.0, 0.4638], ["Ga", 0.1667, 0.3333, 0.4638], ["Ga", 0.3333, 0.6667, 0.4638], ["Ga", 0.3333, 0.1667, 0.4638], ["Ga", 0.5, 0.5, 0.4638], ["Ga", 0.6667, 0.8333, 0.4638], ["Ga", 0.5, 0.0, 0.4638], ["Ga", 0.6667, 0.3333, 0.4638], ["Ga", 0.8333, 0.6667, 0.4638], ["Ga", 0.8333, 0.1667, 0.4638], ["N", 0.1667, 0.6667, 0.4508], ["N", 0.3333, 1.0, 0.4508], ["N", 0.1667, 0.1667, 0.4508], ["N", 0.3333, 0.5, 0.4508], ["N", 0.5, 0.8333, 0.4508], ["N", 0.5, 0.3333, 0.4508], ["N", 0.6667, 0.6667, 0.4508], ["N", 0.8333, 1.0, 0.4508], ["N", 0.6667, 0.1667, 0.4508], ["N", 0.8333, 0.5, 0.4508], ["N", 0.0, 0.8333, 0.4508], ["N", 1.0, 0.3333, 0.4508], ["Ga", 0.1667, 0.6667, 0.4111], ["Ga", 0.3333, 1.0, 0.4111], ["Ga", 0.1667, 0.1667, 0.4111], ["Ga", 0.3333, 0.5, 0.4111], ["Ga", 0.5, 0.8333, 0.4111], ["Ga", 0.5, 0.3333, 0.4111], ["Ga", 0.6667, 0.6667, 0.4111], ["Ga", 0.8333, 1.0, 0.4111], ["Ga", 0.6667, 0.1667, 0.4111], ["Ga", 0.8333, 0.5, 0.4111], ["Ga", 0.0, 0.8333, 0.4111], ["Ga", 1.0, 0.3333, 0.4111], ["N", 0.0, 0.5, 0.3981], ["N", 0.1667, 0.8333, 0.3981], ["N", 0.0, 0.0, 0.3981], ["N", 0.1667, 0.3333, 0.3981], ["N", 0.3333, 0.6667, 0.3981], ["N", 0.3333, 0.1667, 0.3981], ["N", 0.5, 0.5, 0.3981], ["N", 0.6667, 0.8333, 0.3981], ["N", 0.5, 0.0, 0.3981], ["N", 0.6667, 0.3333, 0.3981], ["N", 0.8333, 0.6667, 0.3981], ["N", 0.8333, 0.1667, 0.3981], ["Ga", 0.0, 0.5, 0.3584], ["Ga", 0.1667, 0.8333, 0.3584], ["Ga", 0.0, 0.0, 0.3584], ["Ga", 0.1667, 0.3333, 0.3584], ["Ga", 0.3333, 0.6667, 0.3584], ["Ga", 0.3333, 0.1667, 0.3584], ["Ga", 0.5, 0.5, 0.3584], ["Ga", 0.6667, 0.8333, 0.3584], ["Ga", 0.5, 0.0, 0.3584], ["Ga", 0.6667, 0.3333, 0.3584], ["Ga", 0.8333, 0.6667, 0.3584], ["Ga", 0.8333, 0.1667, 0.3584], ["N", 0.1667, 0.6667, 0.3454], ["N", 0.3333, 1.0, 0.3454], ["N", 0.1667, 0.1667, 0.3454], ["N", 0.3333, 0.5, 0.3454], ["N", 0.5, 0.8333, 0.3454], ["N", 0.5, 0.3333, 0.3454], ["N", 0.6667, 0.6667, 0.3454], ["N", 0.8333, 1.0, 0.3454], ["N", 0.6667, 0.1667, 0.3454], ["N", 0.8333, 0.5, 0.3454], ["N", 0.0, 0.8333, 0.3454], ["N", 1.0, 0.3333, 0.3454], ["H", 0.3333, 1.0, 0.3247], ["H", 0.1667, 0.1667, 0.3247], ["H", 0.3333, 0.5, 0.3247], ["H", 0.5, 0.8333, 0.3247], ["H", 0.6667, 0.6667, 0.3247], ["H", 0.6667, 0.1667, 0.3247], ["H", 0.8333, 0.5, 0.3247], ["H", 0.0, 0.8333, 0.3247], ["H", 1.0, 0.3333, 0.3247], ["Ga", 0.0021, 0.4977, 0.9968], ["Ga", 0.166, 0.8323, 0.0095], ["Ga", 0.0048, 0.0021, 0.0008], ["Ga", 0.1633, 0.3349, 0.9969], ["Ga", 0.3366, 0.6668, 0.0111], ["Ga", 0.3343, 0.1718, 0.0026], ["Ga", 0.5017, 0.5032, 0.9977], ["Ga", 0.6718, 0.8338, 0.999], ["Ga", 0.4874, 0.9884, 0.9974], ["Ga", 0.6655, 0.3295, 0.0011], ["Ga", 0.8312, 0.6655, 0.9977], ["Ga", 0.8351, 0.1665, 0.9958], ["N", 0.1665, 0.6647, 0.0142], ["N", 0.332, 0.001, 0.0144], ["N", 0.167, 0.1719, 0.0131], ["N", 0.3326, 0.4971, 0.0134], ["N", 0.5049, 0.8348, 0.0135], ["N", 0.5032, 0.3381, 0.0137], ["N", 0.6679, 0.6668, 0.0126], ["N", 0.8358, 0.0013, 0.0124], ["N", 0.6603, 0.1571, 0.0107], ["N", 0.835, 0.5, 0.0118], ["N", 0.9971, 0.8297, 0.0134], ["N", 0.9975, 0.3326, 0.0123], ["Ga", 0.1635, 0.6635, 0.0549], ["Ga", 0.3363, 0.0028, 0.054], ["Ga", 0.1662, 0.1679, 0.0526], ["Ga", 0.3332, 0.4948, 0.0534], ["Ga", 0.5049, 0.8375, 0.0536], ["Ga", 0.5017, 0.3352, 0.0529], ["Ga", 0.6666, 0.6664, 0.052], ["Ga", 0.8335, 0.0013, 0.0519], ["Ga", 0.6673, 0.1656, 0.0513], ["Ga", 0.8339, 0.5004, 0.0517], ["Ga", 0.996, 0.8326, 0.0536], ["Ga", 0.9993, 0.3325, 0.0514], ["N", 0.0, 0.5, 0.0657], ["N", 0.1667, 0.8333, 0.0657], ["N", 0.0, 0.0, 0.0657], ["N", 0.1667, 0.3333, 0.0657], ["N", 0.3333, 0.6667, 0.0657], ["N", 0.3333, 0.1667, 0.0657], ["N", 0.5, 0.5, 0.0657], ["N", 0.6667, 0.8333, 0.0657], ["N", 0.5, 0.0, 0.0657], ["N", 0.6667, 0.3333, 0.0657], ["N", 0.8333, 0.6667, 0.0657], ["N", 0.8333, 0.1667, 0.0657], ["Ga", 0.0, 0.5, 0.1054], ["Ga", 0.1667, 0.8333, 0.1054], ["Ga", 0.0, 0.0, 0.1054], ["Ga", 0.1667, 0.3333, 0.1054], ["Ga", 0.3333, 0.6667, 0.1054], ["Ga", 0.3333, 0.1667, 0.1054], ["Ga", 0.5, 0.5, 0.1054], ["Ga", 0.6667, 0.8333, 0.1054], ["Ga", 0.5, 0.0, 0.1054], ["Ga", 0.6667, 0.3333, 0.1054], ["Ga", 0.8333, 0.6667, 0.1054], ["Ga", 0.8333, 0.1667, 0.1054], ["N", 0.1667, 0.6667, 0.1184], ["N", 0.3333, 1.0, 0.1184], ["N", 0.1667, 0.1667, 0.1184], ["N", 0.3333, 0.5, 0.1184], ["N", 0.5, 0.8333, 0.1184], ["N", 0.5, 0.3333, 0.1184], ["N", 0.6667, 0.6667, 0.1184], ["N", 0.8333, 1.0, 0.1184], ["N", 0.6667, 0.1667, 0.1184], ["N", 0.8333, 0.5, 0.1184], ["N", 0.0, 0.8333, 0.1184], ["N", 1.0, 0.3333, 0.1184], ["Ga", 0.1667, 0.6667, 0.1581], ["Ga", 0.3333, 1.0, 0.1581], ["Ga", 0.1667, 0.1667, 0.1581], ["Ga", 0.3333, 0.5, 0.1581], ["Ga", 0.5, 0.8333, 0.1581], ["Ga", 0.5, 0.3333, 0.1581], ["Ga", 0.6667, 0.6667, 0.1581], ["Ga", 0.8333, 1.0, 0.1581], ["Ga", 0.6667, 0.1667, 0.1581], ["Ga", 0.8333, 0.5, 0.1581], ["Ga", 0.0, 0.8333, 0.1581], ["Ga", 1.0, 0.3333, 0.1581], ["N", 0.0, 0.5, 0.171], ["N", 0.1667, 0.8333, 0.171], ["N", 0.0, 0.0, 0.171], ["N", 0.1667, 0.3333, 0.171], ["N", 0.3333, 0.6667, 0.171], ["N", 0.3333, 0.1667, 0.171], ["N", 0.5, 0.5, 0.171], ["N", 0.6667, 0.8333, 0.171], ["N", 0.5, 0.0, 0.171], ["N", 0.6667, 0.3333, 0.171], ["N", 0.8333, 0.6667, 0.171], ["N", 0.8333, 0.1667, 0.171], ["Ga", 0.0, 0.5, 0.2107], ["Ga", 0.1667, 0.8333, 0.2107], ["Ga", 0.0, 0.0, 0.2107], ["Ga", 0.1667, 0.3333, 0.2107], ["Ga", 0.3333, 0.6667, 0.2107], ["Ga", 0.3333, 0.1667, 0.2107], ["Ga", 0.5, 0.5, 0.2107], ["Ga", 0.6667, 0.8333, 0.2107], ["Ga", 0.5, 0.0, 0.2107], ["Ga", 0.6667, 0.3333, 0.2107], ["Ga", 0.8333, 0.6667, 0.2107], ["Ga", 0.8333, 0.1667, 0.2107], ["N", 0.1667, 0.6667, 0.2237], ["N", 0.3333, 1.0, 0.2237], ["N", 0.1667, 0.1667, 0.2237], ["N", 0.3333, 0.5, 0.2237], ["N", 0.5, 0.8333, 0.2237], ["N", 0.5, 0.3333, 0.2237], ["N", 0.6667, 0.6667, 0.2237], ["N", 0.8333, 1.0, 0.2237], ["N", 0.6667, 0.1667, 0.2237], ["N", 0.8333, 0.5, 0.2237], ["N", 0.0, 0.8333, 0.2237], ["N", 1.0, 0.3333, 0.2237], ["H", 0.3333, 1.0, 0.2444], ["H", 0.1667, 0.1667, 0.2444], ["H", 0.3333, 0.5, 0.2444], ["H", 0.5, 0.8333, 0.2444], ["H", 0.6667, 0.6667, 0.2444], ["H", 0.6667, 0.1667, 0.2444], ["H", 0.8333, 0.5, 0.2444], ["H", 0.0, 0.8333, 0.2444], ["H", 1.0, 0.3333, 0.2444], ["O", 0.2992, 0.6498, 0.7696], ["N", 0.4163, 0.1987, 0.9103], ["Ba", 0.5176, 0.4536, 0.7539], ["Ba", 0.5118, 0.0512, 0.7138], ["O", 0.8425, 0.1783, 0.6077], ["Ba", 0.8566, 0.1293, 0.8008], ["O", 0.352, 0.1741, 0.9661], ["Zr", 0.2031, 0.7707, 0.7595], ["O", 0.1964, 0.9023, 0.8858], ["O", 0.4314, 0.5153, 0.7962], ["Zr", 0.3492, 0.5338, 0.6294], ["Zr", 0.6523, 0.4256, 0.6929], ["N", 0.797, 0.5484, 0.7282], ["O", 0.2518, 0.6473, 0.6527], ["O", 0.2624, 0.376, 0.8372], ["N", 0.8511, 0.1662, 0.9577], ["O", 0.5157, 0.3713, 0.6607], ["N", 0.8187, 0.7225, 0.6086], ["O", 0.7501, 0.5583, 0.7914], ["Zr", 0.3819, 0.0722, 0.8781], ["O", 0.0689, 0.8482, 0.7481], ["N", 0.798, 0.8635, 0.9115], ["O", 0.892, 0.5508, 0.8399], ["O", 0.7411, 0.307, 0.6974], ["N", 0.0185, 0.5172, 0.9593], ["Ba", 0.0387, 0.773, 0.6938], ["O", 0.1398, 0.2969, 0.7809], ["Ba", 0.1558, 0.0587, 0.7798], ["Ba", 0.3141, 0.3878, 0.8901], ["Zr", 0.7311, 0.7167, 0.8168], ["O", 0.0357, 0.4438, 0.7196], ["O", 0.172, 0.4895, 0.9063], ["O", 0.7018, 0.7392, 0.7566], ["Ba", 0.3329, 0.6316, 0.9464], ["O", 0.2753, 0.4167, 0.6641], ["O", 0.9311, 0.9089, 0.6564], ["O", 0.1758, 0.1241, 0.6856], ["Zr", 0.2765, 0.7947, 0.6261], ["Zr", 0.065, 0.3046, 0.7437], ["O", 0.625, 0.8231, 0.8145], ["O", 0.765, 0.6046, 0.6688], ["Zr", 0.7322, 0.9157, 0.7395], ["Zr", 0.3322, 0.317, 0.6909], ["O", 0.4994, 0.6424, 0.909], ["Ba", 0.6941, 0.3938, 0.8728], ["Ba", 0.0024, 0.9712, 0.8776], ["O", 0.879, 0.1278, 0.6686], ["N", 0.6282, 0.979, 0.7671], ["Ba", 0.621, 0.0985, 0.9308], ["Zr", 0.5469, 0.1452, 0.7841], ["Ba", 0.5915, 0.818, 0.8711], ["Zr", 0.0144, 0.3456, 0.9321], ["Zr", 0.2351, 0.4887, 0.8063], ["Zr", 0.4946, 0.3364, 0.9441], ["Zr", 0.6677, 0.6807, 0.933], ["Zr", 0.6603, 0.5437, 0.6283], ["Ba", 0.3929, 0.1709, 0.6291], ["O", 0.3285, 0.6825, 0.8245], ["Zr", 0.0299, 0.8676, 0.6239], ["N", 0.4766, 0.4827, 0.608], ["Ba", 0.7331, 0.9514, 0.6302], ["O", 0.6036, 0.848, 0.7057], ["O", 0.0041, 0.617, 0.7751], ["N", 0.8616, 0.3826, 0.9121], ["Zr", 0.8399, 0.3908, 0.7339], ["O", 0.4188, 0.9242, 0.9633], ["O", 0.2672, 0.8079, 0.7216], ["O", 0.5942, 0.5282, 0.8414], ["N", 0.496, 0.5094, 0.9598], ["O", 0.6315, 0.2476, 0.7511], ["O", 0.7075, 0.2558, 0.81], ["Ba", 0.31, 0.6154, 0.7027], ["O", 0.0197, 0.1666, 0.9141], ["O", 0.909, 0.8497, 0.7941], ["O", 0.4319, 0.2429, 0.7912], ["O", 0.5694, 0.6814, 0.6499], ["O", 0.3708, 0.6953, 0.604], ["O", 0.4521, 0.9787, 0.6094], ["O", 0.8092, 0.8141, 0.8499], ["O", 0.0239, 0.9871, 0.9642], ["O", 0.1751, 0.3979, 0.6073], ["O", 0.4686, 0.2712, 0.7106], ["O", 0.255, 0.3638, 0.7242], ["Zr", 0.4627, 0.807, 0.7914], ["O", 0.3994, 0.2132, 0.8497], ["Ba", 0.2116, 0.9488, 0.9413], ["Zr", 0.9683, 0.0478, 0.6893], ["N", 0.1457, 0.0397, 0.5997], ["O", 0.6847, 0.8383, 0.9617], ["O", 0.8477, 0.8511, 0.7075], ["O", 0.2008, 0.9005, 0.6492], ["O", 0.8305, 0.667, 0.96], ["Zr", 0.4345, 0.3735, 0.8231], ["Ba", 0.9749, 0.3567, 0.6429], ["Ba", 0.1158, 0.6136, 0.8659], ["O", 0.6614, 0.3291, 0.9623], ["O", 0.1703, 0.369, 0.9608], ["O", 0.6742, 0.3831, 0.6097], ["O", 0.0372, 0.4334, 0.8188], ["N", 0.1011, 0.7332, 0.6043], ["Zr", 0.8887, 0.0128, 0.9416], ["O", 0.9096, 0.327, 0.7668], ["Zr", 0.6696, 0.7174, 0.6854], ["O", 0.5324, 0.0272, 0.8804], ["Zr", 0.8809, 0.4669, 0.805], ["Zr", 0.8368, 0.489, 0.9422], ["Zr", 0.8716, 0.7021, 0.7613], ["N", 0.9347, 0.1007, 0.7333], ["N", 0.3588, 0.9302, 0.7829], ["O", 0.5347, 0.5423, 0.7031], ["O", 0.6682, 0.4994, 0.9187]]}, "structure_after_r2scan": {"lattice_angstrom": [[9.567, 5.524, 0.0], [-9.567, 5.524, 0.0], [0.0, 0.0, 49.297]], "sites_fractional": [["Ga", 0.0116, 0.5298, 0.5712], ["Ga", 0.1529, 0.8225, 0.5698], ["Ga", 0.0123, 0.0006, 0.5713], ["Ga", 0.1652, 0.3455, 0.572], ["Ga", 0.3406, 0.6684, 0.567], ["Ga", 0.3261, 0.1669, 0.5613], ["Ga", 0.493, 0.4936, 0.5701], ["Ga", 0.6699, 0.834, 0.5611], ["Ga", 0.4913, 0.9977, 0.5723], ["Ga", 0.6705, 0.3372, 0.5712], ["Ga", 0.8273, 0.67, 0.5707], ["Ga", 0.8352, 0.1741, 0.5727], ["N", 0.1792, 0.6731, 0.5536], ["N", 0.3247, 0.996, 0.5568], ["N", 0.1637, 0.1778, 0.5558], ["N", 0.3329, 0.4994, 0.5553], ["N", 0.5051, 0.8418, 0.5558], ["N", 0.5009, 0.3307, 0.5557], ["N", 0.6585, 0.6615, 0.555], ["N", 0.8408, 0.0043, 0.558], ["N", 0.6619, 0.1645, 0.5586], ["N", 0.8346, 0.5054, 0.5571], ["N", 0.9946, 0.8297, 0.5547], ["N", 0.9984, 0.3459, 0.5586], ["Ga", 0.1671, 0.6664, 0.5156], ["Ga", 0.332, 0.9967, 0.5164], ["Ga", 0.1638, 0.1687, 0.516], ["Ga", 0.3328, 0.499, 0.5166], ["Ga", 0.4986, 0.8345, 0.5158], ["Ga", 0.5025, 0.3349, 0.5161], ["Ga", 0.6662, 0.6638, 0.5157], ["Ga", 0.8374, 0.0037, 0.5169], ["Ga", 0.666, 0.1665, 0.5182], ["Ga", 0.8345, 0.501, 0.5176], ["Ga", 0.9991, 0.8323, 0.5164], ["Ga", 0.0003, 0.3365, 0.5183], ["N", 0.0, 0.5, 0.5035], ["N", 0.1667, 0.8333, 0.5035], ["N", 0.0, 0.0, 0.5035], ["N", 0.1667, 0.3333, 0.5035], ["N", 0.3333, 0.6667, 0.5035], ["N", 0.3333, 0.1667, 0.5035], ["N", 0.5, 0.5, 0.5035], ["N", 0.6667, 0.8333, 0.5035], ["N", 0.5, 0.0, 0.5035], ["N", 0.6667, 0.3333, 0.5035], ["N", 0.8333, 0.6667, 0.5035], ["N", 0.8333, 0.1667, 0.5035], ["Ga", 0.0, 0.5, 0.4638], ["Ga", 0.1667, 0.8333, 0.4638], ["Ga", 0.0, 0.0, 0.4638], ["Ga", 0.1667, 0.3333, 0.4638], ["Ga", 0.3333, 0.6667, 0.4638], ["Ga", 0.3333, 0.1667, 0.4638], ["Ga", 0.5, 0.5, 0.4638], ["Ga", 0.6667, 0.8333, 0.4638], ["Ga", 0.5, 0.0, 0.4638], ["Ga", 0.6667, 0.3333, 0.4638], ["Ga", 0.8333, 0.6667, 0.4638], ["Ga", 0.8333, 0.1667, 0.4638], ["N", 0.1667, 0.6667, 0.4508], ["N", 0.3333, 1.0, 0.4508], ["N", 0.1667, 0.1667, 0.4508], ["N", 0.3333, 0.5, 0.4508], ["N", 0.5, 0.8333, 0.4508], ["N", 0.5, 0.3333, 0.4508], ["N", 0.6667, 0.6667, 0.4508], ["N", 0.8333, 1.0, 0.4508], ["N", 0.6667, 0.1667, 0.4508], ["N", 0.8333, 0.5, 0.4508], ["N", 0.0, 0.8333, 0.4508], ["N", 1.0, 0.3333, 0.4508], ["Ga", 0.1667, 0.6667, 0.4111], ["Ga", 0.3333, 1.0, 0.4111], ["Ga", 0.1667, 0.1667, 0.4111], ["Ga", 0.3333, 0.5, 0.4111], ["Ga", 0.5, 0.8333, 0.4111], ["Ga", 0.5, 0.3333, 0.4111], ["Ga", 0.6667, 0.6667, 0.4111], ["Ga", 0.8333, 1.0, 0.4111], ["Ga", 0.6667, 0.1667, 0.4111], ["Ga", 0.8333, 0.5, 0.4111], ["Ga", 0.0, 0.8333, 0.4111], ["Ga", 1.0, 0.3333, 0.4111], ["N", 0.0, 0.5, 0.3981], ["N", 0.1667, 0.8333, 0.3981], ["N", 0.0, 0.0, 0.3981], ["N", 0.1667, 0.3333, 0.3981], ["N", 0.3333, 0.6667, 0.3981], ["N", 0.3333, 0.1667, 0.3981], ["N", 0.5, 0.5, 0.3981], ["N", 0.6667, 0.8333, 0.3981], ["N", 0.5, 0.0, 0.3981], ["N", 0.6667, 0.3333, 0.3981], ["N", 0.8333, 0.6667, 0.3981], ["N", 0.8333, 0.1667, 0.3981], ["Ga", 0.0, 0.5, 0.3584], ["Ga", 0.1667, 0.8333, 0.3584], ["Ga", 0.0, 0.0, 0.3584], ["Ga", 0.1667, 0.3333, 0.3584], ["Ga", 0.3333, 0.6667, 0.3584], ["Ga", 0.3333, 0.1667, 0.3584], ["Ga", 0.5, 0.5, 0.3584], ["Ga", 0.6667, 0.8333, 0.3584], ["Ga", 0.5, 0.0, 0.3584], ["Ga", 0.6667, 0.3333, 0.3584], ["Ga", 0.8333, 0.6667, 0.3584], ["Ga", 0.8333, 0.1667, 0.3584], ["N", 0.1667, 0.6667, 0.3454], ["N", 0.3333, 1.0, 0.3454], ["N", 0.1667, 0.1667, 0.3454], ["N", 0.3333, 0.5, 0.3454], ["N", 0.5, 0.8333, 0.3454], ["N", 0.5, 0.3333, 0.3454], ["N", 0.6667, 0.6667, 0.3454], ["N", 0.8333, 1.0, 0.3454], ["N", 0.6667, 0.1667, 0.3454], ["N", 0.8333, 0.5, 0.3454], ["N", 0.0, 0.8333, 0.3454], ["N", 1.0, 0.3333, 0.3454], ["H", 0.3333, 1.0, 0.3247], ["H", 0.1667, 0.1667, 0.3247], ["H", 0.3333, 0.5, 0.3247], ["H", 0.5, 0.8333, 0.3247], ["H", 0.6667, 0.6667, 0.3247], ["H", 0.6667, 0.1667, 0.3247], ["H", 0.8333, 0.5, 0.3247], ["H", 0.0, 0.8333, 0.3247], ["H", 1.0, 0.3333, 0.3247], ["Ga", 0.0042, 0.4966, 0.9966], ["Ga", 0.1676, 0.8318, 0.0085], ["Ga", 0.007, 0.0011, 0.0008], ["Ga", 0.1655, 0.3348, 0.9969], ["Ga", 0.3382, 0.6671, 0.0097], ["Ga", 0.3361, 0.1713, 0.0021], ["Ga", 0.504, 0.5019, 0.9969], ["Ga", 0.6747, 0.833, 0.9982], ["Ga", 0.4898, 0.9885, 0.9976], ["Ga", 0.6675, 0.3284, 0.0012], ["Ga", 0.8328, 0.6633, 0.9977], ["Ga", 0.8393, 0.1654, 0.9957], ["N", 0.1681, 0.6645, 0.0141], ["N", 0.3334, 0.0005, 0.0143], ["N", 0.1692, 0.1716, 0.0131], ["N", 0.3354, 0.4979, 0.013], ["N", 0.5075, 0.8339, 0.0133], ["N", 0.5051, 0.3371, 0.0136], ["N", 0.6697, 0.6661, 0.0124], ["N", 0.8379, 0.9993, 0.0125], ["N", 0.6632, 0.1566, 0.0109], ["N", 0.8368, 0.4985, 0.012], ["N", 0.9986, 0.8284, 0.0135], ["N", 0.0002, 0.3323, 0.0124], ["Ga", 0.1639, 0.6637, 0.0544], ["Ga", 0.336, 0.0026, 0.0537], ["Ga", 0.1665, 0.1681, 0.0523], ["Ga", 0.3335, 0.4953, 0.0529], ["Ga", 0.5049, 0.837, 0.0532], ["Ga", 0.5019, 0.3353, 0.0526], ["Ga", 0.6668, 0.6664, 0.0516], ["Ga", 0.8336, 0.0009, 0.0517], ["Ga", 0.6675, 0.1653, 0.0512], ["Ga", 0.834, 0.5002, 0.0516], ["Ga", 0.9964, 0.8324, 0.0533], ["Ga", 0.9995, 0.3324, 0.0513], ["N", 0.0, 0.5, 0.0657], ["N", 0.1667, 0.8333, 0.0657], ["N", 0.0, 0.0, 0.0657], ["N", 0.1667, 0.3333, 0.0657], ["N", 0.3333, 0.6667, 0.0657], ["N", 0.3333, 0.1667, 0.0657], ["N", 0.5, 0.5, 0.0657], ["N", 0.6667, 0.8333, 0.0657], ["N", 0.5, 0.0, 0.0657], ["N", 0.6667, 0.3333, 0.0657], ["N", 0.8333, 0.6667, 0.0657], ["N", 0.8333, 0.1667, 0.0657], ["Ga", 0.0, 0.5, 0.1054], ["Ga", 0.1667, 0.8333, 0.1054], ["Ga", 0.0, 0.0, 0.1054], ["Ga", 0.1667, 0.3333, 0.1054], ["Ga", 0.3333, 0.6667, 0.1054], ["Ga", 0.3333, 0.1667, 0.1054], ["Ga", 0.5, 0.5, 0.1054], ["Ga", 0.6667, 0.8333, 0.1054], ["Ga", 0.5, 0.0, 0.1054], ["Ga", 0.6667, 0.3333, 0.1054], ["Ga", 0.8333, 0.6667, 0.1054], ["Ga", 0.8333, 0.1667, 0.1054], ["N", 0.1667, 0.6667, 0.1184], ["N", 0.3333, 1.0, 0.1184], ["N", 0.1667, 0.1667, 0.1184], ["N", 0.3333, 0.5, 0.1184], ["N", 0.5, 0.8333, 0.1184], ["N", 0.5, 0.3333, 0.1184], ["N", 0.6667, 0.6667, 0.1184], ["N", 0.8333, 1.0, 0.1184], ["N", 0.6667, 0.1667, 0.1184], ["N", 0.8333, 0.5, 0.1184], ["N", 0.0, 0.8333, 0.1184], ["N", 1.0, 0.3333, 0.1184], ["Ga", 0.1667, 0.6667, 0.1581], ["Ga", 0.3333, 1.0, 0.1581], ["Ga", 0.1667, 0.1667, 0.1581], ["Ga", 0.3333, 0.5, 0.1581], ["Ga", 0.5, 0.8333, 0.1581], ["Ga", 0.5, 0.3333, 0.1581], ["Ga", 0.6667, 0.6667, 0.1581], ["Ga", 0.8333, 1.0, 0.1581], ["Ga", 0.6667, 0.1667, 0.1581], ["Ga", 0.8333, 0.5, 0.1581], ["Ga", 0.0, 0.8333, 0.1581], ["Ga", 1.0, 0.3333, 0.1581], ["N", 0.0, 0.5, 0.171], ["N", 0.1667, 0.8333, 0.171], ["N", 0.0, 0.0, 0.171], ["N", 0.1667, 0.3333, 0.171], ["N", 0.3333, 0.6667, 0.171], ["N", 0.3333, 0.1667, 0.171], ["N", 0.5, 0.5, 0.171], ["N", 0.6667, 0.8333, 0.171], ["N", 0.5, 0.0, 0.171], ["N", 0.6667, 0.3333, 0.171], ["N", 0.8333, 0.6667, 0.171], ["N", 0.8333, 0.1667, 0.171], ["Ga", 0.0, 0.5, 0.2107], ["Ga", 0.1667, 0.8333, 0.2107], ["Ga", 0.0, 0.0, 0.2107], ["Ga", 0.1667, 0.3333, 0.2107], ["Ga", 0.3333, 0.6667, 0.2107], ["Ga", 0.3333, 0.1667, 0.2107], ["Ga", 0.5, 0.5, 0.2107], ["Ga", 0.6667, 0.8333, 0.2107], ["Ga", 0.5, 0.0, 0.2107], ["Ga", 0.6667, 0.3333, 0.2107], ["Ga", 0.8333, 0.6667, 0.2107], ["Ga", 0.8333, 0.1667, 0.2107], ["N", 0.1667, 0.6667, 0.2237], ["N", 0.3333, 1.0, 0.2237], ["N", 0.1667, 0.1667, 0.2237], ["N", 0.3333, 0.5, 0.2237], ["N", 0.5, 0.8333, 0.2237], ["N", 0.5, 0.3333, 0.2237], ["N", 0.6667, 0.6667, 0.2237], ["N", 0.8333, 1.0, 0.2237], ["N", 0.6667, 0.1667, 0.2237], ["N", 0.8333, 0.5, 0.2237], ["N", 0.0, 0.8333, 0.2237], ["N", 1.0, 0.3333, 0.2237], ["H", 0.3333, 1.0, 0.2444], ["H", 0.1667, 0.1667, 0.2444], ["H", 0.3333, 0.5, 0.2444], ["H", 0.5, 0.8333, 0.2444], ["H", 0.6667, 0.6667, 0.2444], ["H", 0.6667, 0.1667, 0.2444], ["H", 0.8333, 0.5, 0.2444], ["H", 0.0, 0.8333, 0.2444], ["H", 1.0, 0.3333, 0.2444], ["O", 0.316, 0.626, 0.7685], ["N", 0.4246, 0.1897, 0.9101], ["Ba", 0.5365, 0.4268, 0.7529], ["Ba", 0.5332, 0.0255, 0.7125], ["O", 0.8357, 0.1609, 0.609], ["Ba", 0.8785, 0.109, 0.8011], ["O", 0.3588, 0.1732, 0.9659], ["Zr", 0.2217, 0.749, 0.759], ["O", 0.2111, 0.8942, 0.8847], ["O", 0.4478, 0.492, 0.7944], ["Zr", 0.3541, 0.5198, 0.6302], ["Zr", 0.6604, 0.3977, 0.6912], ["N", 0.814, 0.5221, 0.7266], ["O", 0.2553, 0.6315, 0.653], ["O", 0.2833, 0.3522, 0.8356], ["N", 0.8604, 0.1612, 0.9582], ["O", 0.5155, 0.3384, 0.6592], ["N", 0.8015, 0.689, 0.6077], ["O", 0.7706, 0.5377, 0.7905], ["Zr", 0.3986, 0.0631, 0.878], ["O", 0.0891, 0.8255, 0.7467], ["N", 0.8155, 0.8549, 0.9113], ["O", 0.9116, 0.529, 0.8388], ["O", 0.7542, 0.2821, 0.6948], ["N", 0.0252, 0.5162, 0.9591], ["Ba", 0.0567, 0.7373, 0.6949], ["O", 0.1535, 0.2716, 0.7799], ["Ba", 0.1785, 0.0376, 0.7787], ["Ba", 0.3296, 0.3852, 0.8884], ["Zr", 0.7538, 0.704, 0.8155], ["O", 0.0504, 0.419, 0.7172], ["O", 0.1801, 0.4809, 0.9056], ["O", 0.7129, 0.711, 0.7578], ["Ba", 0.3418, 0.6282, 0.9447], ["O", 0.2851, 0.3968, 0.664], ["O", 0.8967, 0.856, 0.6591], ["O", 0.1813, 0.1008, 0.6824], ["Zr", 0.2638, 0.765, 0.625], ["Zr", 0.0791, 0.2828, 0.7428], ["O", 0.6413, 0.8035, 0.8142], ["O", 0.7742, 0.5691, 0.666], ["Zr", 0.7467, 0.888, 0.7401], ["Zr", 0.3419, 0.2919, 0.6904], ["O", 0.5124, 0.6391, 0.9076], ["Ba", 0.712, 0.3855, 0.8726], ["Ba", 0.0201, 0.9697, 0.8778], ["O", 0.8857, 0.0972, 0.6693], ["N", 0.6451, 0.9552, 0.7667], ["Ba", 0.6305, 0.0914, 0.9313], ["Zr", 0.5686, 0.1204, 0.7828], ["Ba", 0.6157, 0.8134, 0.8694], ["Zr", 0.0221, 0.3406, 0.9316], ["Zr", 0.2515, 0.4625, 0.8052], ["Zr", 0.5015, 0.331, 0.9433], ["Zr", 0.6772, 0.6755, 0.9325], ["Zr", 0.6506, 0.5076, 0.6279], ["Ba", 0.3459, 0.134, 0.629], ["O", 0.344, 0.657, 0.8237], ["Zr", 0.9968, 0.8178, 0.6259], ["N", 0.4698, 0.4597, 0.6072], ["Ba", 0.7352, 0.9304, 0.6308], ["O", 0.627, 0.8254, 0.7052], ["O", 0.0253, 0.601, 0.7753], ["N", 0.8624, 0.3671, 0.9132], ["Zr", 0.8531, 0.3631, 0.7315], ["O", 0.4216, 0.9224, 0.9636], ["O", 0.2899, 0.7876, 0.721], ["O", 0.6186, 0.5201, 0.8398], ["N", 0.5021, 0.505, 0.959], ["O", 0.6469, 0.2208, 0.7491], ["O", 0.7294, 0.2324, 0.8085], ["Ba", 0.3374, 0.5975, 0.703], ["O", 0.0246, 0.1613, 0.914], ["O", 0.9301, 0.8324, 0.7915], ["O", 0.4557, 0.221, 0.7909], ["O", 0.5704, 0.6567, 0.6509], ["O", 0.3744, 0.6821, 0.604], ["O", 0.4263, 0.9573, 0.6082], ["O", 0.8406, 0.8179, 0.8469], ["O", 0.0317, 0.9852, 0.9644], ["O", 0.1758, 0.3866, 0.6085], ["O", 0.4767, 0.2412, 0.709], ["O", 0.272, 0.3425, 0.7237], ["Zr", 0.478, 0.7815, 0.7908], ["O", 0.4326, 0.2079, 0.8498], ["Ba", 0.2209, 0.9487, 0.9403], ["Zr", 0.9749, 0.0188, 0.6906], ["N", 0.0932, 0.9923, 0.6043], ["O", 0.6899, 0.8359, 0.9609], ["O", 0.8675, 0.8209, 0.7103], ["O", 0.1813, 0.8616, 0.6478], ["O", 0.833, 0.66, 0.9604], ["Zr", 0.4612, 0.3587, 0.8217], ["Ba", 0.9791, 0.3304, 0.6467], ["Ba", 0.1413, 0.6108, 0.8627], ["O", 0.6666, 0.3247, 0.9627], ["O", 0.1776, 0.3688, 0.9609], ["O", 0.6731, 0.3617, 0.608], ["O", 0.0545, 0.4086, 0.8178], ["N", 0.0814, 0.6865, 0.6018], ["Zr", 0.8975, 0.008, 0.9412], ["O", 0.9293, 0.3102, 0.7654], ["Zr", 0.6979, 0.7002, 0.6839], ["O", 0.5466, 0.0152, 0.8814], ["Zr", 0.8996, 0.4451, 0.8037], ["Zr", 0.8425, 0.482, 0.9422], ["Zr", 0.8896, 0.6807, 0.7602], ["N", 0.9478, 0.079, 0.7319], ["N", 0.3772, 0.9059, 0.7826], ["O", 0.5583, 0.52, 0.7017], ["O", 0.6764, 0.4937, 0.9183]]}, "definitions": "The barrier for holes is the channel's valence edge less the insulator's, and that for electrons is the insulator's conduction edge less the channel's. By our own rule, the glass's valence edge passes over one filled level for every 20 anions, which in oxides usually puts it 0.2 to 0.7 eV under the highest, and with nitrogen can put it further. Its conduction edge passes over up to as many empty levels that are spread over fewer than ten atoms.", "run_times": ["r²SCAN and HSE06 on the channel's crystal (4 atoms): 11 s on 16 vCPUs (Intel Xeon).", "melt, quench and vibrations of the glass with PET-MAD, 6 runs (98 atoms): 1,295 to 1,901 s each on 4 vCPUs (AMD EPYC).", "r²SCAN relaxation of the glass in the DFT code, 6 runs (98 atoms): 271 to 665 s each on 16 vCPUs (Intel Xeon).", "levels of the glass in the DFT code, once with HSE06 and twice with dielectric-dependent PBE0, 6 runs (98 atoms): 406 to 745 s each on 16 vCPUs (Intel Xeon).", "melt and quench of the insulator on the channel with PET-MAD, 10 runs (279 atoms): 541 to 3,741 s each on 16 vCPUs (AMD EPYC, Intel Xeon).", "r²SCAN relaxation of the stack in the DFT code, 10 runs (369 atoms): 505 to 1,598 s each on 16 vCPUs (Intel Xeon)."]}